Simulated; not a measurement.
{"formula": "InSiO3", "space_group": "P-31m", "property": "refractive index and optical absorption", "method": {"name": "r²SCAN by independent particles, moved to HSE06's gap, without excitons, local fields, phonons or spin–orbit coupling", "program": "dft", "known_error": "In our tests on 54 crystals with direct gaps over 1.2 eV, it missed the refractive index measured below the gap by 3% on average, while Abbe numbers were about a quarter too high, and absorption near the edge was often only half the measured."}, "notes": ["The remaining notes are on the crystal's structure and ground state.", "The gap in r²SCAN is typically 20 to 30% too narrow, by our tests."], "values": {"refractive_index_at_long_wavelengths": 1.85, "electronic_permittivity": 3.42, "refractive_index_at_589_nm": 1.89, "refractive_index_at_589_nm_by_polarisation": {"across c": 1.84, "along c": 1.99}, "birefringence_at_long_wavelengths": 0.132, "birefringence_at_589_nm": 0.158, "abbe_number": 28, "onset_of_direct_absorption_at_1_per_μm_eV": 4.38, "onset_above_band_gap_eV": 0.02, "onset_of_direct_absorption_at_10_per_μm_eV": 5.26, "direct_absorption_at_589_nm_per_μm": 0, "efficiency_of_an_ideal_solar_cell_0.5_μm_thick_by_direct_absorption_percent": 0.0}, "structure": {"cell": {"a": 4.75, "c": 6.827}, "sites": [["In", "2e", 0, 0, 0.3007], ["Si", "2c", "1/3", "2/3", 0], ["O", "6k", 0.379, 0, 0.1437]], "relaxed_in": "r²SCAN", "starting_structure": "a calculated one from the Alexandria database"}, "ground_state": {"method": "r²SCAN", "program": "dft", "energy_above_hull_meV_per_atom": 74, "magnetic_order": "none"}, "notes_on_the_results": {"notes": ["Every transition is moved up by 0.79 eV, which makes the least direct gap 4.35 eV, as in HSE06. That is also its band gap.", "The transition across r²SCAN's least direct gap, at A, is allowed: its Kane energy 2|p|²/m is 4.84 eV, as a mean over polarisations (0.00 across c and 15 along c).", "Some polarisation reaches 1 per μm at 4.35 eV, and at 5.23 eV all of them do, a spread of 0.87 eV. By axis, it is first reached at 5.23 eV across c and 4.35 eV along c.", "Up to 11 eV, the mean ε₂, smoothed, has a peak of 4.2 at 6.0 eV.", "The onsets share the error of HSE06's gap. In our tests on crystals other than halides to which it gave 4 to 6 eV, HSE06 missed 14 measured band gaps by 0.4 eV on average, nearly always too narrow, and 28 edges of absorption by as much, either way.", "The remaining notes are on the crystal's structure and ground state.", "The crystal's relaxation began in space group P-1 with 10 atoms in the primitive cell, and ended within 0.03 Å of the higher symmetry of space group P-31m."]}, "run_times": {"this_property": ["HSE06 single point with band energies (10 atoms, 45 k-points, bands at 5 k-points): 10 s on 16 vCPUs (AMD EPYC).", "r²SCAN single point with independent-particle optics, 2 runs (10 atoms, 120 k-points): 8 s (1 k-point for the optics, 18 empty bands) and 2.8 min (30 empty bands) on 4 vCPUs (AMD EPYC).", "Together these used 14 vCPU-minutes."]}}